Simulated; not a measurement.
{"formula": "YNiGe", "space_group": "Pnma", "property": "orbital make-up of the electronic states", "method": {"name": "r²SCAN, with Löwdin's projections of the states", "program": "our DFT code", "known_error": "In our tests on 61 crystals, our DFT code and VASP agreed within 0.05 eV on a centre and 1 point on a share nine times in ten, but another choice of orbitals often changes a share by 10 to 60% of itself, and typically moves a centre by 0.1 eV, or by 0.3 for an early metal's d and 0.7 for a metal's p."}, "notes": ["Our DFT code projects the states on free atoms' orbitals, made orthogonal by Löwdin's method, and our own script averages over energy, so counts and shares are approximate.", "A shell's centre is the mean energy of the middle 80% of its filled states, over all its element's atoms, and its marks are the means around their 10% and 90% points. Its count includes its share of the bonds, so a formally empty shell has one too.", "Energies are from the Fermi level, and states are counted down to −12 eV, or −17 for Y 4d, Ge 4s and Ge 4p. A shell may have gaps between its marks, so its centre is a mean and needn't be a level. Weight in a distant band can pull a mark far out, and the centre too.", "Densities of states are of both spins, and are converged to about 5%, except beside narrow peaks and in dips. Those at the Fermi level are averaged over about 0.1 eV, so beside a steep edge they take in its tail.", "The rest of the states lies in shells that aren't named, such as most elements' outer s, or in no orbital, as between the atoms. Most metals' empty p shells aren't projected on, so their neighbours' counts and shares take in part of that weight.", "The d shell of Y is wide enough to take in part of the neighbours' states, so its weight in the filled states and at the Fermi level can be too high."], "caution": "The crystal's structure or ground state is in some doubt; see the notes after the results.", "values": {"filled_shells": {"Y 4d": {"electrons_per_atom": 2.2, "centre_eV": -2.56, "lower_mark_eV": -7.4, "upper_mark_eV": -0.4}, "Ni 3d": {"electrons_per_atom": 8.9, "centre_eV": -1.8, "lower_mark_eV": -3.0, "upper_mark_eV": -0.8}, "Ge 4s": {"electrons_per_atom": 1.4, "centre_eV": -8.93, "lower_mark_eV": -9.8, "upper_mark_eV": -6.0}, "Ge 4p": {"electrons_per_atom": 3.2, "centre_eV": -2.79, "lower_mark_eV": -4.7, "upper_mark_eV": -0.6}}, "states_at_the_fermi_level_per_eV_per_atom": 0.54, "mean_states_per_eV_per_atom_in_ranges_from_the_fermi_level": {"−1.5 to 0 eV": 0.98, "−0.3 to 0 eV": 0.65, "0 to 0.3 eV": 0.43, "0 to 1.5 eV": 0.46}, "shares_at_the_fermi_level_percent": {"Ni 3d": 38, "Y 4d": 30, "Ge 4p": 25, "Ge 4s": 1, "the rest": 6}, "states_at_the_fermi_level_per_eV_per_atom_of_its_element": {"Y 4d": 0.49, "Ni 3d": 0.61, "Ge 4s": 0.019, "Ge 4p": 0.41}}, "structure": {"cell": {"a": 6.933, "b": 4.208, "c": 7.252}, "sites": [["Y", "4c", 0.0076, 0.25, 0.2074], ["Ni", "4c", 0.3089, 0.25, 0.9191], ["Ge", "4c", 0.1978, 0.25, 0.5888]], "relaxed_in": "r²SCAN", "starting_structure": "a calculated one from the Materials Project"}, "ground_state": {"method": "r²SCAN", "program": "our DFT code", "energy_above_hull_meV_per_atom": 0, "magnetic_order": "none"}, "notes_on_the_results": {"notes": ["Within 1.5 eV of the Fermi level the density of states, per eV and atom and averaged over about 0.1 eV, is highest (2.54) at the lower end of that range. Within 1.5 eV of the Fermi level it is lowest (0.29) at +0.60 eV.", "The remaining notes are on the crystal's structure and ground state.", "Learned potentials relaxed some other structures of this formula and put them higher, and DFT didn't calculate them, so one may still be lower."]}, "run_times": {"this_property": ["Our DFT code, r²SCAN single point with density of states (12 atoms, 225 k-points, 1,440-point k-mesh for the density of states): 30 s on 16 vCPUs (AMD EPYC)."]}}